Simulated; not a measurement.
{"formula": "Ag3InF6", "space_group": "R-3c", "property": "point defect", "of": {"defect": "In vacancy"}, "method": {"name": "r²SCAN supercell at one k-point, searched from several starting structures in PBEsol, corrected for its size, and set against HSE06's band edges", "program": "VASP 6.6.1, with our DFT code for the band edges and the permittivity, and pydefect 0.10.1 for the correction"}, "notes": ["Charges from +1 to −3 were calculated, in a supercell of 60 atoms whose images lie 9.9 Å apart. There, at one mean-value k-point, away from Γ, VASP relaxed eight defect structures with PBEsol, and then, with r²SCAN, the best at each charge that the defect held. A relaxation stops, often at its first step in the second functional, once it is predicted to gain under 4 meV more in the first or 8 meV in the second, and that gain is counted. One that runs out of steps may have up to 50 meV left. The size correction (after Kumagai and Oba) uses a static permittivity of 6.7 to 8.0 by axis.", "The remaining notes are on the crystal's structure and ground state.", "r²SCAN puts Cu's and Ag's filled d levels too high, so such a compound's gap is typically 1 to 2 eV too narrow, and can close."], "caution": "Some of these results are doubtful; see the notes after them.", "values": {"stable_charges": null, "transition_levels": null, "formation_energy_with_fermi_level_at_valence_band_top_eV": null, "formation_energy_with_fermi_level_in_mid_gap_eV": null}, "structure": {"cell": {"a": 9.885, "c": 11.157}, "sites": [["Ag", "18e", 0.2243, 0, 0.25], ["In", "6b", 0, 0, 0], ["F", "36f", -0.0033, 0.1652, 0.6138]], "relaxed_in": "r²SCAN", "starting_structure": "a calculated one from the Open Quantum Materials Database"}, "ground_state": {"method": "r²SCAN", "program": "our DFT code", "energy_above_hull_meV_per_atom": 33, "magnetic_order": "none"}, "notes_on_the_results": {"notes": ["The band edges are HSE06's, by our DFT code, 2.9 eV apart. Aligned by the mean electrostatic potential, HSE06's valence-band top lies 1.05 eV below r²SCAN's, and its conduction-band bottom 0.55 eV above r²SCAN's, whose gap is 1.25 eV with the supercell's settings. Unless it is said below, a deep level stays put while those edges move, so its depth changes by that edge's shift.", "The defect's levels aren't settled, since at a charge of −1 and −3 the whole cell rearranged. Started from the same rearrangement, the perfect supercell falls by 0.52 eV in PBEsol, so at the search's rough settings the crystal itself isn't stable.", "These further numbers aren't settled. States at a charge of −1 and −3 aren't counted, since the whole cell rearranged. If they are counted, then by r²SCAN's own states, at −1 and −3, (−1/−3) lies 0.62 eV below the conduction-band bottom. A rearranged cell's energy may include the 0.52 eV that the perfect supercell gains too. The formation energy in mid-gap is then 0.46 eV, under the conditions of growth that favour the defect most.", "The remaining notes are on the crystal's structure and ground state.", "Another structure of this formula, one from the Materials Project in space group P2_1/c, lies 20 meV per atom below the crystal."], "on_the_method": {"known_error": "This sort of defect wasn't checked systematically, but donors' levels deeper than 0.1 eV were 0.4 eV from measured ones on average, and anion vacancies' 0.6 eV; formation energies were 0.5 eV off for Schottky and Frenkel pairs, nearly all in halides, and a like calculation of neutral oxygen vacancies was 0.8 eV off."}}, "run_times": {"this_property": ["Our DFT code, r²SCAN single point (20 atoms, 32 k-points): 9 s on 4 vCPUs (Intel Xeon).", "Our DFT code, HSE06 single point with band energies (20 atoms, 54 k-points, bands at 2 k-points): 2.4 min on 16 vCPUs (AMD EPYC).", "Our DFT code, r²SCAN single point with band energies (20 atoms, 54 k-points, bands at 4 k-points): 12 s on 4 vCPUs (Intel Xeon).", "Our DFT code, r²SCAN DFPT Γ-point phonons, permittivity and Born charges with their ground state (20 atoms, 108 k-points, further k-points of its own for the field's response): 2.7 min on 16 vCPUs (AMD EPYC).", "pydefect, finite-size charge corrections, 11 runs: 1 to 3 s each on 4 vCPUs, summing to 26 s.", "Its runs, timed or not, include those on the perfect crystal, and any on an element, but not those behind its hull of competing phases."]}}